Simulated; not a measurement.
{"formula": "Ba3CaPdO6", "space_group": "R-3c", "property": "relaxed structure and formation energy", "method": {"name": "r²SCAN", "program": "dft", "known_error": "On oxides and halides in our tests, it missed measured formation enthalpies by 0.07 eV per atom and volumes by 1% on average. Its competing phases and elements may have used any of our builds. Put on one zero, their energies agreed within 0.13 meV per atom in nine of ten, but about one magnetic run in fifty ended in another state."}, "notes": ["A learned potential took the relaxation's first steps, and DFT finished it. No distortion of lower symmetry was looked for, except any that an order of spins or orbitals brings, so the crystal may be unstable against one.", "The hull is built from a list of measured and predicted phases of these elements, in the same method. Most of those were relaxed by a learned potential and then loosely by DFT, which in a few left the potential's cell as it was.", "In our tests the cohesive energies of 22 transition metals missed by 0.4 eV per atom on average, and a compound carries its elements' errors in proportion.", "The formation energy is relative to bcc Ba, fcc Ca, fcc Pd (ferromagnetic in r²SCAN, unlike the real metal; the moments lower that metal by about 10 meV per Pd atom) and O₂ molecules.", "Our list of phases has no other structure of this formula, so none was compared.", "In our tests on compounds of Rh, Ir, Pd, Pt or Au with oxygen or a halogen, the gap in r²SCAN was typically 30 to 50% narrower than HSE06's, which may itself be too wide."], "structure": {"cell": {"a": 10.237, "c": 11.727}, "sites": [["Ba", "18e", 0.3635, 0, 0.25], ["Ca", "6a", 0, 0, 0.25], ["Pd", "6b", 0, 0, 0], ["O", "36f", 0.0181, 0.1684, 0.3935]], "relaxed_in": "r²SCAN", "before_relaxation": {"source": "a guess, made by putting other elements into another crystal's structure, and relaxing or resizing it with learned potentials", "space_group": "R-3c", "cell": {"a": 10.225, "c": 11.727}, "sites": [["Ba", "18e", 0.3629, 0, 0.25], ["Ca", "6a", 0, 0, 0.25], ["Pd", "6b", 0, 0, 0], ["O", "36f", 0.0173, 0.1682, 0.3934]]}}, "values": {"formation_energy_eV_per_atom": -2.453, "energy_above_hull_meV_per_atom": 0, "cohesive_energy_eV_per_atom": 5.12, "band_gap_eV": 2.18, "gap_is_direct": true, "least_direct_gap_eV": 2.18, "density_g_per_cm3": 6.13, "volume_Å3_per_atom": 16.12, "magnetic_order": "none", "dimensions_of_bonding": 3, "is_polar": false, "nearest_neighbours_Å": {"Pd–O": 2.06, "Ca–O": 2.35, "Ba–O": 2.69}, "neighbours": {"Ba": "8 O at 2.69 to 2.87 Å", "Ca": "6 O at 2.35 Å [distorted CaO₆ trigonal prism]", "Pd": "6 O at 2.06 Å [PdO₆ octahedron]", "O": "1 Pd at 2.06 Å, 1 Ca at 2.35 Å and 4 Ba at 2.69 to 2.87 Å"}, "shortest_distances_of_other_pairs_Å": {"Ca–Pd": 2.93, "Ba–Pd": 3.41, "Ba–Ca": 3.72, "Ba–Ba": 3.81}, "lowest_mixture_of_other_formulas": [{"formula": "Ba5Pd2O9", "space_group": "P321", "share_of_atoms": 0.485, "formation_energy_eV_per_atom": -2.133, "structure_is_by_analogy": true}, {"formula": "Ba4PdO6", "space_group": "R-3c", "share_of_atoms": 0.333, "formation_energy_eV_per_atom": -2.316, "structure_is_from": "the Materials Project"}, {"formula": "CaO", "space_group": "Fm-3m", "share_of_atoms": 0.182, "formation_energy_eV_per_atom": -3.219, "structure_is_from": "the Materials Project"}], "energy_above_that_mixture_meV_per_atom": -61}, "notes_on_the_results": {"notes": ["Through its 8 O, Ba shares faces with 4 Ba and 2 Pd, edges with 4 Ba and 3 Ca, and corners with 4 Ba, 2 Ca and 2 Pd. Through its 6 O, Ca shares faces with 2 Pd, edges with 9 Ba, and corners with 6 Ba. Through its 6 O, Pd shares faces with 6 Ba and 2 Ca, and corners with 6 Ba.", "The relaxed crystal is itself among the listed phases, one built by analogy with a form of NaBa₃PdO₆.", "No moments survive from a start with parallel spins.", "The band gap is direct, at Γ."]}, "run_times": {"relaxation_and_ground_state": ["The learned potential PET-MAD, first guess at the structure, which DFT may not use (22 atoms): 14 s on 4 vCPUs (AMD EPYC).", "r²SCAN single point, 2 runs (22 atoms): 18 s (32 k-points, spin-polarised) and 21 s (112 k-points) on 4 vCPUs (AMD EPYC).", "r²SCAN relaxation (22 atoms, 32 k-points, 5 steps): 8 s on 16 vCPUs (AMD EPYC).", "r²SCAN single point with band energies (22 atoms, 32 k-points, bands at 42 k-points): 9 s on 16 vCPUs (AMD EPYC).", "r²SCAN single point with band energies (22 atoms, 32 k-points, bands at 14 k-points): 16 s on 4 vCPUs (AMD EPYC).", "Together these used 9.1 vCPU-minutes."]}}